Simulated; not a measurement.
{"material": "amorphous Ge₄₆Te₅₄ oxide", "family": "optical oxide films and glasses", "design": {"base": "Te", "second": "Ge", "second_percent": 46, "third": null, "third_percent": 0, "fourth": null, "fourth_percent": 0}, "nominal_atomic_percent": {"Ge": 15.33, "O": 66.67, "Te": 18.0}, "method": "One cell of this glass, which learned potentials quenched from the melt and DFT then relaxed. One cell's values scatter about the glass's. Springs kept the hot anions from pairing. So fast a quench leaves more disorder than a real glass has, and the composition may really crystallise or unmix. VASP then calculated the cells in r²SCAN+rVV10 at one k-point, without spin. A cell counts as relaxed if no force is over 0.15 eV/Å. A learned potential proposes how the ions follow a strain or a field, and directions in which it slides are pinned. That can leave one cell's modulus a fifth too high. The moduli are Voigt's averages, an upper bound. Neighbours are counted within 1.32 times the cation's usual distance to its three nearest anions, and their means are over the cations. The mean bond length averages each kind of bond's median. The formation energy is from the elements' crystals and molecules, whose runs had their own cutoff and k-meshes, with no correction. The electrons' responses are plain r²SCAN's. The spectrum is of independent electrons on a finer mesh, with the empty bands raised by HSE06's shift. Tauc's line is fitted where α is 30,000 to 200,000 per cm, and no gap is given where it ends well below the cells' lowest transitions. The index is at 633 nm, from ε∞ in a finite field, with that spectrum's dispersion.", "check_against_measurements": {"summary": "Against measurements on dense films and bulk glasses of oxides and oxynitrides, this method's mean error, and its root-mean-square error in a change, were: density 1% low and 5% (45 cases); Young's modulus 18% low and 21% (29 cases); index 1% high and 3% (34 cases); dielectric constant κ 3% low and 37% (76 cases); Tauc gap 13% low and 23% (31 cases, and 1 with no value). Over amorphous materials of all sorts, they were 1% high and 2% for 50 bond lengths, and 1% high and 13% for 53 coordination numbers. No formation energy or thermal conductivity was compared.", "properties": {"density": {"bar": "met", "least_change_taken_as_resolved": "12%"}, "Young's modulus": {"bar": "missed, with an error in a change of 21% (23% among films), against a bar of 11% and 64% for predicting no change", "least_change_taken_as_resolved": "26%"}, "refractive index": {"bar": "missed, with an error in a change of 4.1% among films, against a bar of 3.5% and 19% for predicting no change", "least_change_taken_as_resolved": "7%"}, "dielectric constant κ": {"bar": "missed, with an error in a change of 37% (45% among films), against a bar of 15% and 90% for predicting no change", "least_change_taken_as_resolved": "57%"}, "Tauc gap": {"bar": "missed, with an error in a change of 23%, against a bar of 9% and 39% for predicting no change", "least_change_taken_as_resolved": "26%"}, "mean bond length": {"bar": "missed, with an error in a change of 2.7% among films, against a bar of 2% and 22% for predicting no change", "least_change_taken_as_resolved": "4%"}, "mean coordination number": {"bar": "missed, with an error in a change of 13% (15% among films), against a bar of 10% and 69% for predicting no change", "least_change_taken_as_resolved": "17%"}}}, "atoms_in_the_cell": {"Ge": 16, "O": 68, "Te": 18}, "density_g_per_cm3": 4.97, "youngs_modulus_gpa": 53.257, "mean_coordination": 4.118, "mean_bond_length_angstrom": 1.868, "formation_energy_ev_per_atom": -1.378, "bulk_modulus_gpa": 35.196, "shear_modulus_gpa": 21.34, "failures": [], "structure_from_the_learned_potential": {"cubic_cell_side_angstrom": 11.447, "positions_angstrom": {"Ge": [[4.015, 8.648, 10.328], [1.589, 1.314, 10.833], [9.027, 3.209, 9.075], [4.756, 4.616, 7.513], [9.217, 9.743, 1.002], [8.835, 10.044, 7.282], [6.394, 4.791, 10.329], [10.034, 1.438, 11.435], [2.84, 6.925, 8.015], [7.971, 11.365, 3.27], [5.855, 2.259, 5.848], [4.146, 0.441, 0.863], [9.8, 5.886, 8.084], [3.201, 10.439, 3.57], [1.272, 10.198, 9.095], [0.29, 9.479, 6.153]], "O": [[1.677, 1.676, 5.663], [10.321, 4.418, 8.897], [3.436, 7.107, 9.646], [2.363, 2.952, 2.154], [3.714, 3.042, 7.528], [8.113, 9.806, 2.421], [5.771, 9.179, 6.411], [9.628, 8.242, 0.151], [8.449, 2.905, 7.443], [3.976, 8.307, 0.614], [7.922, 3.904, 10.258], [9.194, 6.12, 3.481], [8.39, 8.859, 5.98], [2.869, 9.78, 9.671], [1.572, 9.98, 7.336], [11.181, 6.38, 1.614], [3.184, 5.391, 7.262], [10.892, 1.563, 7.294], [8.054, 5.678, 7.79], [4.118, 8.718, 3.409], [9.615, 1.734, 9.764], [3.346, 8.111, 6.806], [6.868, 6.75, 4.922], [1.212, 8.201, 0.457], [5.675, 1.257, 7.27], [2.55, 0.733, 3.442], [6.887, 0.89, 2.319], [6.986, 10.896, 4.651], [7.079, 1.249, 11.008], [0.438, 5.316, 3.942], [10.645, 9.507, 2.279], [4.45, 4.335, 2.745], [5.664, 4.051, 6.093], [6.849, 4.597, 3.572], [4.661, 1.796, 4.624], [4.417, 10.83, 2.278], [4.968, 10.807, 11.182], [5.725, 6.859, 2.27], [1.077, 6.806, 7.907], [0.227, 2.032, 0.223], [9.087, 2.332, 1.146], [7.56, 9.85, 11.443], [3.472, 10.534, 5.319], [5.665, 4.576, 0.396], [10.368, 6.114, 6.417], [5.408, 4.077, 9.07], [5.446, 6.353, 7.609], [9.485, 3.728, 4.151], [0.478, 4.046, 6.447], [11.384, 10.733, 4.983], [9.559, 0.485, 3.603], [3.071, 0.501, 7.963], [10.509, 9.643, 7.368], [8.088, 9.74, 8.792], [2.438, 0.273, 0.519], [9.997, 11.186, 0.346], [7.444, 2.162, 5.147], [9.751, 7.283, 9.091], [8.503, 0.244, 6.847], [1.654, 9.782, 3.091], [5.572, 8.971, 9.553], [4.769, 2.049, 1.008], [2.503, 5.787, 1.343], [0.036, 9.195, 9.788], [0.53, 7.992, 5.329], [2.706, 2.396, 10.081], [0.78, 0.321, 9.611], [6.734, 6.512, 10.104]], "Te": [[5.317, 8.762, 1.91], [7.09, 2.343, 1.089], [11.106, 7.549, 10.637], [0.025, 11.003, 3.071], [0.807, 6.04, 5.949], [1.416, 7.194, 2.041], [8.235, 5.104, 4.87], [6.95, 7.21, 8.339], [6.704, 10.747, 10.06], [1.101, 2.473, 7.3], [10.493, 4.806, 2.768], [3.546, 4.021, 1.077], [2.865, 2.435, 4.183], [5.329, 5.77, 3.803], [6.84, 8.941, 4.869], [3.962, 9.934, 7.013], [9.249, 1.792, 6.023], [4.286, 1.685, 8.732]]}}, "structure_relaxed_by_dft": {"cubic_cell_side_angstrom": 11.496, "positions_angstrom": {"Ge": [[4.06, 8.77, 10.401], [1.593, 1.292, 10.851], [9.031, 3.225, 9.138], [4.752, 4.605, 7.545], [9.266, 9.801, 0.994], [8.893, 10.102, 7.32], [6.369, 4.805, 10.371], [10.076, 1.435, 11.487], [2.858, 6.982, 8.071], [8.03, 11.453, 3.285], [5.856, 2.257, 5.835], [4.18, 0.421, 0.829], [9.853, 5.915, 8.141], [3.201, 10.486, 3.569], [1.297, 10.223, 9.118], [0.292, 9.474, 6.174]], "O": [[1.556, 1.75, 5.618], [10.319, 4.445, 8.993], [3.462, 7.232, 9.69], [2.474, 2.927, 2.205], [3.72, 3.025, 7.532], [8.123, 9.912, 2.386], [5.776, 9.248, 6.368], [9.721, 8.294, 0.157], [8.455, 2.917, 7.497], [4.025, 8.32, 0.629], [7.884, 3.874, 10.324], [9.238, 6.194, 3.539], [8.413, 8.921, 6.023], [2.915, 9.889, 9.704], [1.589, 9.959, 7.361], [11.255, 6.509, 1.757], [3.182, 5.405, 7.397], [10.895, 1.625, 7.346], [8.102, 5.72, 7.82], [4.127, 8.774, 3.41], [9.653, 1.759, 9.818], [3.392, 8.119, 6.809], [6.883, 6.797, 4.948], [1.239, 8.225, 0.467], [5.659, 1.242, 7.252], [2.557, 0.727, 3.484], [6.924, 0.985, 2.407], [7.054, 10.95, 4.672], [7.187, 1.133, 11.123], [0.417, 5.29, 4.038], [10.667, 9.589, 2.299], [4.456, 4.439, 2.743], [5.644, 4.05, 6.097], [6.882, 4.662, 3.584], [4.702, 1.797, 4.565], [4.427, 10.88, 2.274], [4.989, 10.771, 11.229], [5.731, 6.926, 2.324], [1.089, 6.866, 7.934], [0.237, 2.018, 0.207], [9.124, 2.313, 1.171], [7.614, 9.822, 11.449], [3.456, 10.554, 5.333], [5.612, 4.674, 0.396], [10.433, 6.144, 6.476], [5.413, 4.057, 9.101], [5.486, 6.336, 7.627], [9.499, 3.795, 4.153], [0.478, 4.114, 6.623], [11.418, 10.725, 4.999], [9.631, 0.491, 3.632], [3.06, 0.491, 7.921], [10.57, 9.693, 7.407], [8.139, 9.767, 8.826], [2.463, 0.269, 0.505], [10.052, 11.219, 0.291], [7.474, 2.178, 5.181], [9.81, 7.31, 9.163], [8.546, 0.265, 6.911], [1.642, 9.826, 3.096], [5.625, 9.012, 9.588], [4.846, 2.021, 0.941], [2.422, 5.74, 1.257], [0.098, 9.174, 9.817], [0.533, 7.98, 5.353], [2.72, 2.361, 10.079], [0.767, 0.289, 9.637], [6.757, 6.518, 10.106]], "Te": [[5.339, 8.818, 1.934], [7.129, 2.315, 1.064], [11.166, 7.573, 10.691], [0.026, 11.052, 3.104], [0.82, 6.048, 6.017], [1.499, 7.227, 2.034], [8.266, 5.147, 4.878], [6.968, 7.208, 8.35], [6.759, 10.726, 10.082], [1.086, 2.461, 7.311], [10.54, 4.902, 2.819], [3.581, 4.057, 1.083], [2.891, 2.44, 4.185], [5.364, 5.819, 3.841], [6.901, 9.013, 4.877], [3.975, 9.948, 7.002], [9.26, 1.82, 6.088], [4.273, 1.65, 8.713]]}}, "run_times": ["melt and quench on the learned potential PET-MAD-S 1.6 (with VASP's single points, to correct its pressure), 6 runs (99 to 102 atoms): 7,467 to 15,627 s each on 4 vCPUs (AMD EPYC).", "r²SCAN+rVV10 relaxation in VASP, 6 runs (99 to 102 atoms): 742 to 2,807 s each on 16 vCPUs (AMD EPYC, Intel Xeon).", "r²SCAN response to a field in VASP, 4 runs (99 to 102 atoms): 925 to 3,418 s each on 16 vCPUs (AMD EPYC, Intel Xeon).", "r²SCAN response to a field in VASP (again, by damped steps, as the Born charges had missed their sum rule), 2 runs (99 atoms): 4,081 to 5,340 s each on 16 vCPUs (AMD EPYC).", "r²SCAN+rVV10 force constants in VASP, 4 runs (99 to 102 atoms): 868 to 1,485 s each on 16 vCPUs (AMD EPYC, Intel Xeon).", "r²SCAN+rVV10 elastic constants in VASP, 6 runs (99 to 102 atoms): 1,351 to 2,313 s each on 16 vCPUs (AMD EPYC, Intel Xeon).", "HSE06 levels in VASP, 4 runs (99 to 102 atoms): 236 to 405 s each on 16 vCPUs (AMD EPYC, Intel Xeon).", "r²SCAN optical spectrum in VASP, 4 runs (99 to 102 atoms): 510 to 760 s each on 16 vCPUs (Intel Xeon)."]}